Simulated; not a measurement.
{"formula": "Sc2Ni4Zn5", "space_group": "Fmmm", "property": "Bader charges", "method": {"name": "r²SCAN, with Bader's analysis of the density", "program": "our DFT code", "known_error": "In our tests on over 100 crystals, our DFT code's and VASP's mean charges of an element differed by 0.01 e in the median, and by about 0.3 e at most, in perchlorates, where our DFT code's match a calculation with all the electrons."}, "notes": ["Sites are numbered by element in the order of the structure's list, and are given only where an element's atoms differ by 0.05 e or more.", "A Bader charge is not an oxidation state: in a salt it's usually smaller, and in an alloy it also counts how the atoms share the space.", "Our own script averages the atoms' charges, and gives any maximum of the density on a bond between two like atoms of a non-metal or metalloid to those atoms.", "Electrons between the atoms, as in an electride, count as an atom's unless the density has a maximum there."], "structure": {"cell": {"a": 4.953, "b": 8.251, "c": 15.792}, "sites": [["Sc", "8i", 0, 0, 0.3611], ["Ni", "16m", 0, 0.1627, 0.1273], ["Zn", "4a", 0, 0, 0], ["Zn", "8e", 0.25, 0.25, 0], ["Zn", "8f", 0.25, 0.25, 0.25]], "relaxed_in": "r²SCAN", "starting_structure": "a calculated one from the Alexandria database"}, "values": {"mean_charges_e": {"Sc": 1.61, "Ni": -0.64, "Zn": -0.13}, "charges_of_unlike_sites_e": {"Zn1": -0.07, "Zn2": -0.06, "Zn3": -0.24}, "mean_basin_volumes_Å3": {"Sc": 11.9, "Ni": 15.6, "Zn": 15.0}}, "ground_state": {"method": "r²SCAN", "program": "our DFT code", "energy_above_hull_meV_per_atom": 105, "magnetic_order": "none"}, "run_times": {"this_property": ["Our DFT code, r²SCAN single point with Bader charges (11 atoms, 600 k-points): 74 s on 4 vCPUs (Intel Xeon)."]}}